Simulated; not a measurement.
{"formula": "NiRuIr2", "space_group": "Pmmm", "property": "relaxed structure and formation energy", "method": {"name": "r²SCAN", "program": "our DFT code", "known_error": "On magnetic metals in our tests, it missed measured formation enthalpies by 0.08 eV per atom and volumes by 2% on average. Its competing phases and elements may have used any of our builds. Put on one zero, their energies agreed within 0.13 meV per atom in nine of ten, but about one magnetic run in fifty ended in another state."}, "notes": ["A learned potential took the relaxation's first steps, and DFT finished it. No distortion of lower symmetry was looked for, except any that an order of spins or orbitals brings, so the crystal may be unstable against one.", "The values with spin–orbit coupling rest on a further run, with no atom moved and the spins started along c. All the others leave it out. In our tests on six compounds, our DFT code and VASP differed by 0.01 eV per atom on average in the coupling's effect on the formation energy.", "The hull is built from a list of measured and predicted phases of these elements, in the same method. Most of those were relaxed by a learned potential and then loosely by DFT, which in a few left the potential's cell as it was.", "In our tests the cohesive energies of 22 transition metals missed by 0.4 eV per atom on average, and a compound carries its elements' errors in proportion.", "The states at the Fermi level are averaged over about 0.1 eV.", "The formation energy is relative to ferromagnetic fcc Ni, hcp Ru and fcc Ir.", "Our list of phases has no other structure of this formula, so none was compared."], "caution": "Some of these results are doubtful; see the notes after them.", "structure": {"cell": {"a": 2.685, "b": 3.714, "c": 5.289}, "sites": [["Ni", "1a", 0, 0, 0], ["Ru", "1c", 0, 0, 0.5], ["Ir", "2t", 0.5, 0.5, 0.2443]], "relaxed_in": "r²SCAN", "before_relaxation": {"source": "a calculated one from the Alexandria database", "space_group": "Pmmm", "cell": {"a": 2.711, "b": 3.755, "c": 5.331}, "sites": [["Ni", "1a", 0, 0, 0], ["Ru", "1c", 0, 0, 0.5], ["Ir", "2t", 0.5, 0.5, 0.2448]]}}, "values": {"formation_energy_eV_per_atom": -0.004, "energy_above_hull_meV_per_atom": 33, "cohesive_energy_eV_per_atom": 6.3, "band_gap_eV": 0.0, "states_at_fermi_level_per_eV_per_atom": 0.99, "unenhanced_sommerfeld_coefficient_mJ_per_K2_per_mol_of_atoms": 2.33, "density_g_per_cm3": 17.14, "volume_Å3_per_atom": 13.18, "magnetic_order": "antiferromagnetic", "kind_of_order_is_decided_in_this_method": false, "net_moment_μB_per_formula_unit": 0.0, "formation_energy_with_spin_orbit_eV_per_atom": -0.014, "band_gap_with_spin_orbit_eV": 0.0, "states_at_fermi_level_with_spin_orbit_per_eV_per_atom": 1.07, "dimensions_of_bonding": 3, "is_polar": false, "nearest_neighbours_Å": {"Ir–Ir": 2.58, "Ni–Ir": 2.63, "Ni–Ru": 2.64}, "neighbours": {"Ni": "8 Ir at 2.63 Å, 2 Ru at 2.64 Å and 2 Ni at 2.68 Å [cuboctahedron]", "Ru": "2 Ni at 2.64 Å, 8 Ir at 2.66 Å and 2 Ru at 2.68 Å [cuboctahedron]", "Ir": "4 Ir (1 at 2.58, 2 at 2.68 and 1 at 2.71 Å), 4 Ni at 2.63 Å and 4 Ru at 2.66 Å [cuboctahedron]"}, "lowest_mixture_of_other_formulas": [{"formula": "NiIr", "space_group": "I4_1/amd", "share_of_atoms": 0.5, "formation_energy_eV_per_atom": -0.021, "structure_is_from": "Alexandria"}, {"formula": "RuIr", "space_group": "Pmma", "share_of_atoms": 0.5, "formation_energy_eV_per_atom": -0.052, "structure_is_from": "our own calculations"}], "energy_above_that_mixture_meV_per_atom": 33}, "notes_on_the_results": {"notes": ["The magnetic order is undecided, since the lowest states are too close to rank with confidence. DFT often gives a metal weak moments that the real one lacks, so this one's may not be real.", "The moments vanish in a run with spin–orbit coupling, so the magnetic order that is given may exist only without it."]}, "run_times": {"relaxation_and_ground_state": ["The learned potential PET-OMat, first guess at the structure, which DFT may not use (4 atoms): 9 s on 4 vCPUs (AMD EPYC).", "Our DFT code, r²SCAN single point, 18 runs: from 5 s (4 atoms, 600 k-points, light settings) to 29 s (8 atoms, 300 k-points, spin-polarised, light settings) on 4 vCPUs (AMD EPYC), summing to 4.3 min.", "Our DFT code, r²SCAN single point (8 atoms, 2,106 k-points, spin-polarised): 39 s on 16 vCPUs (AMD EPYC).", "Our DFT code, r²SCAN relaxation, 3 runs (4 atoms, spin-polarised): from 11 s (700 k-points, 6 steps) to 34 s (4,212 k-points, 5 steps) on 16 vCPUs (AMD EPYC), summing to 78 s.", "Our DFT code, r²SCAN single point with band energies (8 atoms, 2,106 k-points, bands at 347 k-points, spin-polarised): 30 s on 16 vCPUs (AMD EPYC).", "Our DFT code, r²SCAN single point with density of states (8 atoms, 231 k-points, 1,848-point k-mesh for the density of states, spin-polarised): 18 s on 16 vCPUs (AMD EPYC).", "Our DFT code, r²SCAN+SOC single point with density of states, 2 runs (8 atoms, 231 k-points, 1,848-point k-mesh for the density of states): 52 to 70 s each on 16 vCPUs (AMD EPYC).", "Our DFT code, r²SCAN+SOC single point with density of states (8 atoms, 231 k-points, 1,848-point k-mesh for the density of states): 10 min on 16 vCPUs (AMD EPYC).", "Together these used 4.3 vCPU-hours."]}}